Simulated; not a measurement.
{"formula": "SrSnV2O8", "space_group": "C2/c", "property": "Seebeck coefficient against doping and temperature", "of": {"carriers": "holes"}, "method": {"name": "Boltzmann equation at a constant relaxation time, on HSE06's bands with spin–orbit coupling, as our own script fitted them to its levels and r²SCAN's", "program": "The DFT code and BoltzTraP2 26.3.1", "known_error": "In our only tests with gaps over 1 eV in r²SCAN, on three oxides and TiCoSb, whose gaps reach 2.2 eV, it fell short of all 14 measured coefficients, typically by a third."}, "notes": ["BoltzTraP2 interpolated the bands from 296 k-points that symmetry leaves distinct, and misses further points near the edges by about 2 meV.", "Each mass is that of one parabolic band with as many holes and the same conductivity or Seebeck coefficient.", "The values without an axis are for grains of all orientations side by side. In so low a symmetry the axes are the conductivity's principal ones, which are found anew at each doping and temperature.", "While one sign of carrier conducts, the coefficient depends on how the relaxation time changes with energy, and not on its length. The second set of values has scattering in proportion to the density of states, which in doped crystals missed measurements by more, nearly always falling short, and sometimes had the wrong sign.", "Doping only moves the Fermi level in the static crystal's bands, which is crude at 10²¹ per cm³. Phonon drag and polarons are left out, and whether the crystal can be so doped or so heated isn't calculated.", "The remaining notes are on the crystal's structure and ground state.", "In our tests on thirteen oxides of pentavalent V, the gap in r²SCAN was from 13% narrower than the measured one to 30% wider, and more often wider."], "caution": "Some of these results are doubtful; see the notes after them.", "structure": {"cell": {"a": 16.718, "b": 5.669, "c": 8.583, "beta": 118.91}, "sites": [["Sr", "4e", 0, 0.6724, 0.25], ["Sn", "4c", 0.25, 0.25, 0], ["V", "8f", 0.1404, 0.2327, 0.2611], ["O", "8f", 0.0396, 0.2804, 0.087], ["O", "8f", 0.1375, 0.0408, 0.8557], ["O", "8f", 0.1589, 0.4722, 0.4033], ["O", "8f", 0.2254, 0.2254, 0.2083]], "relaxed_in": "r²SCAN", "starting_structure": "a guess, made by putting other elements into another crystal's structure, and relaxing or resizing it with learned potentials"}, "values": {"net_doping_per_cm3": [1e+18, 1e+19, 1e+20, 1e+21], "seebeck_coefficient_microvolt_per_K": {"300 K": [698, 500, 304, 125], "600 K": [777, 579, 381, 188], "900 K": [818, 620, 422, 226]}, "seebeck_coefficient_with_scattering_by_density_of_states_microvolt_per_K": {"300 K": [642, 444, 251, 83], "600 K": [728, 530, 332, 142], "900 K": [774, 575, 377, 182]}, "seebeck_coefficient_by_axis_microvolt_per_K": {"best conducting": {"300 K": [700, 502, 306, 126], "600 K": [774, 576, 378, 184], "900 K": [811, 613, 415, 217]}, "second": {"300 K": [700, 502, 306, 129], "600 K": [788, 589, 392, 201], "900 K": [838, 640, 442, 248]}, "third": {"300 K": [680, 482, 286, 112], "600 K": [786, 588, 392, 209], "900 K": [848, 650, 452, 261]}}, "conductivity_over_relaxation_time_1e18_per_ohm_m_s": {"300 K": [0.0079, 0.079, 0.78, 7.0], "600 K": [0.0061, 0.061, 0.61, 5.6], "900 K": [0.0047, 0.047, 0.47, 4.3]}, "conductivity_over_relaxation_time_by_axis_1e18_per_ohm_m_s": {"best conducting": {"300 K": [0.019, 0.19, 1.8, 17], "600 K": [0.014, 0.14, 1.4, 13], "900 K": [0.011, 0.11, 1.1, 9.8]}, "second": {"300 K": [0.0035, 0.035, 0.34, 3.1], "600 K": [0.0028, 0.028, 0.28, 2.6], "900 K": [0.0023, 0.023, 0.23, 2.2]}, "third": {"300 K": [0.0017, 0.017, 0.17, 1.3], "600 K": [0.0013, 0.013, 0.12, 1.1], "900 K": [0.0011, 0.011, 0.11, 1.0]}}, "fermi_level_below_the_valence_band_top_eV": {"300 K": [-0.15, -0.09, -0.03, 0.06], "600 K": [-0.35, -0.24, -0.12, 0.02], "900 K": [-0.59, -0.41, -0.23, -0.04]}, "conductivity_mass_in_electron_masses": {"300 K": [3.5, 3.6, 3.6, 4.0], "600 K": [4.6, 4.6, 4.6, 5.1], "900 K": [6.0, 6.0, 6.1, 6.5]}, "seebeck_mass_in_electron_masses": {"300 K": [4.9, 4.9, 4.9, 4.8], "600 K": [4.5, 4.5, 4.5, 4.3], "900 K": [4.1, 4.1, 4.1, 4.0]}, "highest_power_factor_over_relaxation_time_1e10_W_per_m_K2_s": {"300 K": 12, "600 K": 20, "900 K": 22}, "doping_at_that_power_factor_per_cm3": {"300 K": 6e+20, "600 K": 1e+21, "900 K": 1e+21}, "seebeck_coefficient_at_that_power_factor_microvolt_per_K": {"300 K": 158, "600 K": 188, "900 K": 226}, "gap_of_these_bands_eV": 4.85}, "ground_state": {"method": "r²SCAN", "program": "dft", "energy_above_hull_meV_per_atom": 0, "magnetic_order": "none"}, "notes_on_the_results": {"notes": ["The bands are r²SCAN's, corrected by a fit to HSE06's own levels at 36 k-points. Near the edges the fit misses a point that is left out of it by about 2 meV, on average.", "The bands have a gap of 4.85 eV, against a gap of 3.68 eV in r²SCAN with spin–orbit coupling.", "Within 0.3 eV of their top, the valence bands have maxima at the zone-boundary point k = (1, 0, 0) (one valley), at the zone-boundary point k = (0, 0, 0.5) (one valley, 0.06 eV lower) and at a point near k = (0.01, 0.15, 0) (2 valleys, 0.29 eV lower). Here k is in the reciprocal axes of the conventional cell. Valleys with a barrier of under 15 meV between them count as one.", "The highest power factor is sought among the dopings of 10¹⁷ to 10²¹ per cm³ that give the coefficient the carriers' own sign, and leave the Fermi level within 0.5 eV of the gap. At 600 and 900 K it is still rising at one of those limits."]}, "run_times": {"this_property": ["r²SCAN+SOC single point with band energies, 7 runs (24 atoms, 24 k-points): from 17 s (bands at 6 k-points) to 74 s (bands at 75 k-points) on 16 vCPUs (Intel Xeon), summing to 6.2 min.", "Gaussian-process model of a hybrid's correction to the bands, 3 runs: 2 to 5 s each on 4 vCPUs, summing to 12 s.", "HSE06+SOC single point with band energies, 3 runs (24 atoms, 10 k-points, light settings): from 59 s (bands at 9 k-points) to 2.4 min (bands at 12 k-points) on 32 vCPUs, summing to 5.0 min.", "BoltzTraP2, band interpolation and Boltzmann transport (24 atoms, 26 bands, 296 irreducible k-points): 8 s on 4 vCPUs (Intel Xeon).", "BoltzTraP2, band interpolation and search for valleys (24 atoms, 26 bands, 296 irreducible k-points): 3 s on 4 vCPUs (Intel Xeon).", "Together these used 4.4 vCPU-hours."]}}